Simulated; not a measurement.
{"formula": "LiFe2F6", "space_group": "P4_2nm", "property": "band gap", "method": {"name": "HSE06, without phonons or spin–orbit coupling", "program": "dft", "known_error": "In our tests on 44 magnetic insulators of 3d metals, HSE06 missed the measured gap, mostly an edge of absorption, by 0.7 eV on average, and was usually too wide."}, "notes": ["HSE06's band edges were sought on its k-mesh, at points where the ground state's bands lie at or near their edges, and where its own levels pointed to a narrower gap. So a place that symmetry doesn't fix is usually taken from those bands, and is only rough.", "Coordinates of k are in the reciprocal axes of the conventional cell.", "The remaining notes are on the crystal's structure and ground state.", "r²SCAN+U can choose the wrong magnetic order, or give one to a crystal that really has none."], "values": {"band_gap_eV": 1.55, "gap_type": "indirect, but nearly direct", "valence_top_at": "A", "conduction_bottom_at": "near k = (0.18, 0.18, 0.02)", "least_direct_gap_eV": 1.58, "least_direct_gap_at": "R", "sizes_of_the_largest_moments_within_atomic_spheres_μB": {"Fe": 4.11, "F": 0.11}}, "structure": {"cell": {"a": 4.666, "c": 9.287}, "sites": [["Li", "2a", 0, 0, 0], ["Fe", "2a", 0, 0, 0.3301], ["Fe", "2a", 0, 0, 0.6624], ["F", "4c", 0.1986, 0.1986, 0.5072], ["F", "4c", 0.1952, 0.1952, 0.8222], ["F", "4c", 0.2074, 0.2074, 0.1606]], "relaxed_in": "r²SCAN+U (U = 2.5 eV on Fe)", "starting_structure": "a measured one from the Crystallography Open Database"}, "ground_state": {"method": "r²SCAN+U", "program": "dft", "energy_above_hull_meV_per_atom": 0, "band_gap_eV": 0.95, "magnetic_order": "antiferromagnetic"}, "run_times": {"this_property": ["HSE06 single point with band energies (18 atoms, 75 k-points, bands at 9 k-points, spin-polarised): 1.9 min on 16 vCPUs (AMD EPYC)."]}}